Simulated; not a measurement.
{"material": "amorphous SiO₂/largely crystalline HfO₂ with an oxide layer of La, at 3.6×10¹⁴ cations/cm²", "family": "thinner and thicker dipole layers between amorphous silica and largely crystalline hafnia", "design": {"dopant": "La", "codopant": null, "share": 50, "cations": 4}, "added_cations_1e14_per_cm2": {"La": 3.63}, "method": "Learned potentials made this structure. NEP89 quenched the two films, and PET-MAD relaxed them, and then, with every mass set to 25 u, melted the middle of the stack at 5000 K, held it at 3200 K for 4.5 ps, cooled it to 1400 K in 9 ps and then to 100 K, and relaxed it. r²SCAN at 500 eV (PAW, Γ point, dipole correction) then relaxed it for up to 12 steps, towards 0.12 eV/Å. Atoms tagged 0 stayed where the potentials put them, and those tagged 2 moved as one body. The undoped stacks' and crystalline oxides' values were calculated beforehand in the DFT code, with the same PAW files. A threshold shift is the vacuum step of a blank, which is the same stack with a layer of HfO₂, less this stack's. The blank's layer has as many cations as this one. What HSE06 adds to the blank is taken from a blank with eight. No cell was tested for whether bonds still join the silica to the hafnia.", "check_against_measurements": "At this dose the method failed its check. With La, Al and Y, mean shifts from the blank were 0.165 V off, where predicting no shift gives 0.166, though the three came out in the measured order. From the stack with no layer, which wasn't the check's zero, they were 0.05 V off. The measured values were interpolated or scaled from other doses, and the other elements and quantities are unchecked at this one. Measured with La alone, in other stacks: −55 mV for each 10¹⁴/cm² (Suarez-Segovia et al., IEEE Electron Device Letters), and −0.35 V from a cap of unknown dose (Sato et al., VLSI Symposium 2008).", "limits": "There is no silicon channel, gate metal or fixed charge, and the layer was put at the interface by hand. The potentials have no explicit long-range electrostatics. PET-MAD's energies favour large dipoles more than r²SCAN's do, so it probably exaggerates differences between layers. The slab's free faces can set its gap. The melt's height is fixed by an assumed volume for each oxide, which the added thickness mostly repeats.", "note": "This is one small glass. Its step scatters from glass to glass by 0.6 to 1.2 V, depending on the layer, so only the mean of many is a prediction. A state's shares are as the DFT code divides it among the atoms, and another division would give other shares.", "zero_of_the_shifts": "The blank only adds HfO₂ to HfO₂, which should shift nothing, yet its vacuum step lies 0.21 ± 0.05 V from that of the stack with no layer, for an unknown cause. So the zero of these shifts is unsure by about that much, and those from the blank were mostly more negative than the measured ones.", "threshold_shift_of_all_cells_V": {"mean": -0.358, "standard_error": 0.069, "cells": 128, "mean_from_the_stack_with_no_layer": -0.145}, "r2SCAN": {"vacuum_step_hafnia_less_silica_eV": -1.296, "slab_gap_eV": 4.533, "highest_filled_state_shares": {"O": 0.95, "Si": 0.0, "Hf": 0.04, "La": 0.0}, "lowest_empty_state_shares": {"O": 0.42, "Si": 0.0, "Hf": 0.56, "La": 0.02}, "threshold_shift_V": 0.632, "largest_force_left_eV_per_angstrom": 0.053, "dopants": {"La": {"effective_coordination_number": 5.38, "oxygen_bond_angstrom": 2.411, "share_of_its_oxygens_on_Si": 0.22, "share_of_its_oxygens_on_Hf": 0.78}}, "Si_O_Si_bridges": 46, "oxygens_on_one_Si": 4, "O_O_bonds": 0}, "structure_from_the_learned_potentials": {"cell_angstrom": [10.5, 10.5, 28.0], "elements": "O Si Si O Si Si O O O O O O O O Si Si O Si O O Si O Si O O O O O O O O O Si Si Si Si O Si O O O O O O O O O Si Si Si O O Si O Si Si Si O O Si O Si O O O O O O O O Si O O O O Hf O Hf Hf O O Hf O O Hf O O O O O O O O O Hf O O O O Hf Hf O Hf Hf Hf O O Hf O Hf O O Hf Hf Hf O Hf O Hf Hf O Hf O O O O O O O O O O O O Hf O O Hf O O Hf Hf O O O O O La La O La O O La", "tags": "0011110101001001111010101000011110000011100111111000010001011110000010012121122121112112222211121212122112222122222112121111111221211112222112121111111111", "positions_angstrom": [[3.792, 8.636, 7.66], [7.759, 6.128, 5.927], [9.885, 0.978, 9.321], [5.977, 0.204, 13.909], [10.482, 8.703, 8.898], [1.595, 10.118, 10.819], [2.529, 9.743, 5.731], [4.018, 5.333, 9.834], [0.84, 8.974, 7.534], [9.672, 7.318, 9.009], [9.82, 1.981, 8.062], [0.315, 0.647, 6.042], [0.973, 8.752, 10.178], [5.934, 2.507, 5.636], [5.158, 8.145, 8.401], [7.202, 9.758, 13.369], [7.568, 3.104, 11.747], [3.17, 1.171, 9.126], [4.379, 1.594, 12.247], [5.305, 6.587, 8.019], [4.469, 0.341, 13.264], [7.894, 6.068, 7.538], [4.786, 5.414, 11.247], [7.062, 10.428, 5.591], [6.484, 3.251, 9.432], [6.581, 5.103, 5.479], [7.075, 1.338, 7.788], [5.059, 8.904, 5.353], [7.426, 7.683, 5.518], [5.22, 8.412, 10.012], [4.273, 9.44, 12.423], [6.442, 0.934, 10.424], [7.352, 4.143, 10.464], [0.003, 4.905, 6.066], [1.467, 10.311, 6.815], [2.9, 5.617, 5.86], [6.392, 8.9, 7.658], [5.436, 4.038, 5.944], [4.136, 4.17, 12.021], [4.629, 6.849, 12.013], [8.916, 1.632, 10.384], [0.161, 3.307, 5.912], [8.515, 2.015, 5.74], [6.398, 5.308, 11.066], [1.485, 10.143, 12.395], [0.762, 0.877, 10.151], [3.1, 2.497, 10.114], [7.677, 1.501, 11.355], [6.095, 1.72, 9.004], [7.073, 1.446, 6.17], [10.377, 5.223, 7.664], [4.625, 1.343, 8.368], [3.629, 8.592, 6.024], [8.623, 4.9, 9.754], [6.535, 8.962, 6.019], [9.963, 1.967, 6.442], [4.356, 5.309, 8.283], [2.007, 2.718, 12.632], [9.2, 5.596, 5.344], [3.328, 2.756, 11.742], [3.066, 10.388, 10.129], [5.191, 8.353, 11.644], [9.436, 9.958, 8.947], [1.372, 5.433, 5.392], [4.016, 4.548, 5.273], [2.956, 5.472, 7.485], [5.168, 4.098, 7.559], [2.117, 0.875, 7.889], [8.047, 0.488, 12.598], [3.246, 7.139, 5.452], [9.157, 5.873, 8.517], [10.284, 2.43, 15.293], [4.227, 7.465, 22.727], [3.574, 0.636, 14.564], [0.73, 10.279, 22.682], [4.105, 7.809, 17.16], [4.196, 9.044, 18.98], [0.729, 3.66, 21.192], [4.23, 8.911, 21.205], [6.318, 1.008, 17.024], [5.981, 5.074, 20.711], [2.458, 5.112, 18.598], [6.683, 8.633, 12.309], [2.424, 9.049, 17.039], [4.228, 3.659, 21.195], [0.738, 1.125, 18.913], [2.308, 6.54, 16.935], [5.981, 10.324, 20.721], [0.728, 5.025, 22.668], [7.727, 10.279, 22.682], [7.731, 5.026, 22.668], [2.479, 5.073, 20.712], [7.724, 9.53, 19.046], [9.161, 1.489, 17.548], [2.431, 0.045, 18.515], [7.726, 2.221, 22.723], [0.624, 6.39, 18.824], [7.726, 7.466, 22.726], [5.99, 8.669, 17.025], [5.978, 6.321, 22.297], [7.904, 7.901, 16.431], [4.227, 2.219, 22.726], [0.729, 8.913, 21.208], [6.018, 4.976, 15.107], [9.279, 5.378, 18.53], [2.48, 2.545, 20.91], [9.479, 7.798, 20.916], [7.729, 8.912, 21.206], [9.478, 10.325, 20.726], [2.81, 5.29, 15.316], [5.978, 7.798, 20.914], [2.478, 10.326, 20.723], [9.478, 6.32, 22.298], [9.477, 1.078, 22.307], [2.478, 6.321, 22.297], [4.344, 6.381, 18.486], [9.557, 10.401, 18.645], [0.729, 2.221, 22.722], [5.86, 10.236, 18.496], [5.978, 1.074, 22.304], [0.728, 9.096, 19.057], [0.712, 7.826, 17.44], [4.256, 3.998, 14.755], [7.98, 9.28, 14.696], [4.172, 1.014, 18.518], [9.689, 6.719, 16.61], [7.732, 4.079, 19.122], [9.478, 2.546, 20.912], [4.233, 10.277, 22.679], [1.196, 5.546, 14.337], [4.23, 5.025, 22.668], [5.896, 4.209, 16.878], [9.58, 9.158, 17.02], [0.856, 3.823, 19.034], [0.471, 2.539, 17.384], [9.479, 5.073, 20.71], [5.977, 2.546, 20.911], [7.727, 3.66, 21.193], [2.479, 7.799, 20.915], [7.446, 6.457, 15.146], [5.992, 5.099, 18.649], [2.478, 1.076, 22.305], [2.321, 3.982, 16.827], [0.729, 7.465, 22.726], [7.54, 6.488, 18.087], [2.029, 1.297, 16.785], [4.183, 3.938, 19.051], [1.347, 1.133, 14.08], [7.996, 1.57, 15.548], [9.65, 4.166, 17.054], [4.234, 2.24, 16.54], [7.452, 3.667, 14.668], [4.492, 6.56, 15.523], [9.589, 4.914, 14.875]]}, "structure_after_r2SCAN": {"cell_angstrom": [10.5, 10.5, 28.0], "elements": "O Si Si O Si Si O O O O O O O O Si Si O Si O O Si O Si O O O O O O O O O Si Si Si Si O Si O O O O O O O O O Si Si Si O O Si O Si Si Si O O Si O Si O O O O O O O O Si O O O O Hf O Hf Hf O O Hf O O Hf O O O O O O O O O Hf O O O O Hf Hf O Hf Hf Hf O O Hf O Hf O O Hf Hf Hf O Hf O Hf Hf O Hf O O O O O O O O O O O O Hf O O Hf O O Hf Hf O O O O O La La O La O O La", "tags": "0011110101001001111010101000011110000011100111111000010001011110000010012121122121112112222211121212122112222122222112121111111221211112222112121111111111", "positions_angstrom": [[3.792, 8.636, 7.66], [7.759, 6.128, 5.927], [9.857, 0.958, 9.307], [5.664, 0.216, 13.817], [10.476, 8.699, 8.89], [1.573, 10.133, 10.791], [2.529, 9.743, 5.731], [3.994, 5.31, 9.826], [0.84, 8.974, 7.534], [9.67, 7.315, 9.011], [9.82, 1.981, 8.062], [0.315, 0.647, 6.042], [0.962, 8.755, 10.17], [5.934, 2.507, 5.636], [5.158, 8.145, 8.401], [6.918, 9.806, 13.296], [7.592, 3.129, 11.701], [3.163, 1.183, 9.114], [4.152, 1.518, 12.185], [5.305, 6.587, 8.019], [4.124, 0.281, 13.227], [7.894, 6.068, 7.538], [4.784, 5.373, 11.215], [7.062, 10.428, 5.591], [6.499, 3.264, 9.397], [6.581, 5.103, 5.479], [7.075, 1.338, 7.788], [5.059, 8.904, 5.353], [7.426, 7.683, 5.518], [5.091, 8.374, 10.003], [4.033, 9.331, 12.424], [6.386, 0.97, 10.413], [7.356, 4.158, 10.428], [0.003, 4.905, 6.066], [1.467, 10.311, 6.815], [2.9, 5.617, 5.86], [6.392, 8.9, 7.658], [5.436, 4.038, 5.944], [4.201, 4.099, 11.997], [4.583, 6.777, 12.025], [8.901, 1.529, 10.43], [0.161, 3.307, 5.912], [8.515, 2.015, 5.74], [6.396, 5.327, 11.012], [1.408, 10.207, 12.358], [0.755, 0.877, 10.088], [3.069, 2.538, 10.043], [7.615, 1.518, 11.343], [6.082, 1.736, 8.986], [7.073, 1.446, 6.17], [10.377, 5.223, 7.664], [4.625, 1.343, 8.368], [3.629, 8.592, 6.024], [8.643, 4.904, 9.755], [6.535, 8.962, 6.019], [9.963, 1.967, 6.442], [4.356, 5.309, 8.283], [1.85, 2.823, 12.462], [9.2, 5.596, 5.344], [3.228, 2.766, 11.681], [3.051, 10.406, 10.121], [5.02, 8.324, 11.627], [9.416, 9.942, 8.916], [1.372, 5.433, 5.392], [4.016, 4.548, 5.273], [2.956, 5.472, 7.485], [5.168, 4.098, 7.559], [2.117, 0.875, 7.889], [7.835, 0.554, 12.648], [3.246, 7.139, 5.452], [9.157, 5.873, 8.517], [9.623, 2.478, 14.966], [3.419, 7.54, 22.417], [3.193, 0.632, 14.478], [-0.079, 10.354, 22.372], [3.304, 7.892, 16.823], [3.384, 9.094, 18.659], [-0.079, 3.734, 20.882], [3.421, 8.986, 20.895], [5.567, 1.13, 16.813], [5.173, 5.149, 20.4], [1.653, 5.201, 18.294], [6.514, 8.702, 12.185], [1.617, 9.107, 16.718], [3.42, 3.733, 20.884], [-0.025, 1.199, 18.589], [1.508, 6.602, 16.645], [5.173, 10.399, 20.41], [-0.08, 5.1, 22.357], [6.918, 10.353, 22.371], [6.923, 5.101, 22.357], [1.671, 5.148, 20.401], [6.934, 9.578, 18.734], [8.418, 1.53, 17.232], [1.654, 0.1, 18.201], [6.918, 2.296, 22.413], [-0.142, 6.46, 18.572], [6.918, 7.54, 22.416], [5.197, 8.733, 16.719], [5.17, 6.396, 21.987], [7.144, 7.956, 16.263], [3.418, 2.294, 22.415], [-0.079, 8.988, 20.897], [5.183, 5.116, 14.75], [8.529, 5.378, 18.222], [1.671, 2.619, 20.6], [8.671, 7.873, 20.605], [6.92, 8.987, 20.896], [8.669, 10.4, 20.415], [1.984, 5.361, 15.037], [5.17, 7.873, 20.604], [1.67, 10.4, 20.413], [8.67, 6.394, 21.987], [8.669, 1.152, 21.996], [1.67, 6.395, 21.987], [3.554, 6.447, 18.141], [8.786, 10.471, 18.358], [-0.08, 2.296, 22.412], [5.077, 10.289, 18.19], [5.17, 1.148, 21.994], [-0.027, 9.178, 18.78], [-0.068, 7.883, 17.189], [3.424, 4.055, 14.588], [7.575, 9.245, 14.623], [3.393, 1.058, 18.312], [8.908, 6.72, 16.388], [6.932, 4.126, 18.817], [8.669, 2.621, 20.602], [3.424, 10.352, 22.369], [0.4, 5.525, 14.0], [3.421, 5.099, 22.357], [5.186, 4.37, 16.551], [8.828, 9.16, 16.841], [-0.018, 3.924, 18.713], [-0.286, 2.603, 17.055], [8.671, 5.148, 20.4], [5.168, 2.62, 20.601], [6.919, 3.735, 20.883], [1.671, 7.874, 20.605], [6.616, 6.567, 14.944], [5.238, 5.218, 18.345], [1.67, 1.15, 21.995], [1.463, 4.062, 16.557], [-0.08, 7.54, 22.416], [6.779, 6.564, 17.893], [1.326, 1.38, 16.487], [3.387, 3.997, 18.707], [0.954, 1.314, 13.904], [7.246, 1.83, 15.306], [8.77, 4.148, 16.717], [3.541, 2.444, 16.479], [6.643, 3.847, 14.297], [3.652, 6.661, 15.172], [8.769, 5.056, 14.569]]}, "run_times": ["melt and quench of 2 cells with the learned potential PET-MAD, 64 runs (154 atoms): 1,943 to 4,357 s each on 4 vCPUs (AMD EPYC, Intel Xeon).", "r²SCAN relaxation, 128 runs (154 atoms): 103 to 865 s each on 16 vCPUs (AMD EPYC, Intel Xeon).", "HSE06 single point, 4 runs (154 atoms): 361 to 417 s each on 16 vCPUs (AMD EPYC)."]}